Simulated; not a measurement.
{"formula": "AsSeS", "space_group": "P2_1", "property": "electronic permittivity and Born charges", "method": {"name": "HSE06 perturbation theory, with the ions held, on the structure from r²SCAN+rVV10", "program": "dft", "known_error": "In our tests of HSE06 on 19 crystals without moments, the electronic permittivity was typically 2% from the measured one, and at worst 35% too low."}, "notes": ["Those differ slightly, which adds to the error of any difference between the runs, and can by itself fail a check.", "The indices and the reflectance, at normal incidence, hold well below the gap and above the vibrations, and the polarisability is by Clausius and Mossotti's relation. A single permittivity is a mean over directions, and the single index and the reflectance follow from the mean electronic permittivity. The principal indices are listed lowest first, and the birefringence is their spread.", "Tensors have x along a and y in the plane of a and b, and a Born tensor is that of the atom at its site's listed position, with a row for each direction of the field. An element's sites are numbered in the structure's order.", "The structure's stability wasn't tested in HSE06.", "The remaining notes are on the crystal's structure and ground state.", "The gap in r²SCAN+rVV10 is typically 20 to 30% too narrow, by our tests."], "caution": "Some of these results are doubtful; see the notes after them.", "structure": {"cell": {"a": 6.556, "b": 7.584, "c": 6.626, "beta": 103.28}, "sites": [["As", "2a", 0.2211, 0, 0.3052], ["As", "2a", 0.2375, 0.5078, 0.1132], ["Se", "2a", 0.1043, 0.4035, 0.6061], ["Se", "2a", 0.3041, 0.6287, 0.7955], ["S", "2a", 0.1144, 0.0592, 0.9633], ["S", "2a", 0.3796, 0.7331, 0.324]], "relaxed_in": "r²SCAN+rVV10", "starting_structure": "a calculated one from the Alexandria database"}, "values": {"electronic_permittivity": 6.17, "refractive_index": 2.48, "principal_refractive_indices": [2.4, 2.48, 2.571], "birefringence": 0.171, "reflectance_below_the_gap": 0.182, "electronic_polarisability_Å3_per_formula_unit": 12.1, "electronic_permittivity_tensor": [[6.37, 0, -0.23], [0, 5.76, 0], [-0.23, 0, 6.39]], "born_charges_e": [{"site": "As1", "mean": 1.71, "tensor": [[2.21, -0.06, 0.06], [-0.62, 1.76, -0.89], [-0.27, -0.14, 1.17]]}, {"site": "As2", "mean": 1.59, "tensor": [[1.34, 0.19, -0.38], [0.94, 1.43, 0.92], [0.03, 0.42, 2.0]]}, {"site": "Se1", "mean": -0.48, "tensor": [[-0.8, 0.58, 0.67], [-0.04, -0.09, 0.04], [0.4, -0.13, -0.53]]}, {"site": "Se2", "mean": -0.4, "tensor": [[-0.84, -0.29, 0.18], [0.05, -0.1, 0], [0.12, 0.48, -0.26]]}, {"site": "S1", "mean": -0.92, "tensor": [[-1.21, -0.1, -0.74], [0.5, -0.43, 0.76], [-0.36, -0.05, -1.11]]}, {"site": "S2", "mean": -1.51, "tensor": [[-0.7, 0.31, 0.21], [0.23, -2.58, -0.65], [0.08, -0.67, -1.26]]}]}, "ground_state": {"method": "r²SCAN+rVV10", "program": "dft", "energy_above_hull_meV_per_atom": 82, "magnetic_order": "none"}, "notes_on_the_results": {"notes": ["The field's first k-mesh was too coarse, so HSE06's response is from a finer one.", "Where the gap without exact exchange is narrow or closed, as it is here, HSE06's electronic permittivity can be far off.", "The remaining notes are on the crystal's structure and ground state.", "The crystal's relaxation moved far from the starting structure."]}, "run_times": {"this_property": ["HSE06 single point (12 atoms, 16 k-points): 16 s on 16 vCPUs (AMD EPYC).", "HSE06 DFPT permittivity and Born charges with their ground state (12 atoms, 16 k-points): 22 min on 16 vCPUs (Intel Xeon).", "r²SCAN DFPT permittivity and Born charges with their ground state (12 atoms, 16 k-points): 58 s on 16 vCPUs (AMD EPYC).", "r²SCAN DFPT permittivity and Born charges with their ground state (12 atoms, 48 k-points, further k-points of its own for the field's response): 50 s on 16 vCPUs (AMD EPYC).", "HSE06 DFPT permittivity and Born charges with their ground state (12 atoms, 60 k-points, further k-points of its own for the field's response): 2.3 min on 32 vCPUs (AMD EPYC).", "Together these used 7.7 vCPU-hours."]}}